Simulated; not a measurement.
{"formula": "WMo", "space_group": "Pm-3m", "property": "surface energy and work function", "of": {"face": "(1 1 1)", "termination": "half a plane of Mo, with W at 0.91 Å beneath it as cut"}, "method": {"name": "r²SCAN on a slab", "program": "dft", "known_error": "In our r²SCAN tests, work functions were 0.2 eV too low on average and up to 0.7 (37 faces of 16 crystals), and five elements' mean surface energies within 21% of measurement; compounds' are untested."}, "notes": ["The surface stress is rough: in our test on one face of a metal, it went from 0.8 to 1.9 N/m with the mesh and the thickness.", "The cut leaves half of one plane on each side, and a face that ends in a whole plane can have very different values.", "The cut breaks 34.7 W–Mo (2.74 Å), 17.4 Mo–Mo (3.16 Å) and 17.4 W–W (3.16 Å) bonds per nm², for the two new faces together.", "The slab is bare and stoichiometric. A learned potential (PET-OMat) chose its cut and starting positions, from which r²SCAN relaxed it. A reconstruction may have been missed, and no other thickness was tried.", "The values leave out spin–orbit coupling."], "values": {"surface_energy_J_per_m2": 3.66, "work_function_eV": 4.02, "tensile_surface_stress_averaged_over_directions_N_per_m": 2.1, "outer_atoms_move_out_from_slab_middle_A": {"Mo": -0.27}}, "structure": {"cell": {"a": 3.159}, "sites": [["W", "1a", 0, 0, 0], ["Mo", "1b", 0.5, 0.5, 0.5]], "relaxed_in": "r²SCAN", "starting_structure": "a calculated one from the Open Quantum Materials Database", "slab": {"atoms": 36, "thickness_A": 16.4, "surface_cell": {"a": 4.47, "b": 7.74, "gamma": 90.0}}}, "ground_state": {"method": "r²SCAN", "program": "dft", "energy_above_hull_meV_per_atom": 0, "magnetic_order": "none"}, "notes_on_the_results": {"notes": ["Another cut of this face gives 3.55 J/m², as the mean of its two sides."]}, "run_times": {"this_property": ["The learned potential PET-OMat, first guess at the structure, which DFT may not use (2 atoms): 6 s on 4 vCPUs (Intel Xeon).", "The learned potential PET-OMat, screening and relaxations of candidate slabs, 3 runs (at most 112 atoms): from 19 s (1 face) to 37 s (7 faces) on 16 vCPUs, summing to 76 s.", "r²SCAN relaxation in a fixed cell, 5 runs (cell with vacuum): from 41 s (10 atoms, 144 k-points, 4 steps) to 8.6 min (36 atoms, 45 k-points, 6 steps) on 16 vCPUs (AMD EPYC), summing to 13 min.", "r²SCAN single point, 4 runs (cell with vacuum): from 13 s (14 atoms, 234 k-points) to 51 s (36 atoms, 91 k-points) on 16 vCPUs (AMD EPYC), summing to 1.8 min.", "r²SCAN single point, 6 runs: from 9 s (2 atoms, 6,804 k-points) to 81 s (4 atoms, 3,276 k-points) on 4 vCPUs (AMD EPYC), summing to 3.6 min.", "Together these used 4.5 vCPU-hours.", "These runs were for 5 cuts of its faces together."]}}